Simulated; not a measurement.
{"formula": "Mg6SnBi2", "space_group": "Immm", "property": "Mössbauer parameters", "of": {"nucleus": "119Sn"}, "method": {"name": "r²SCAN+rVV10", "program": "dft", "known_error": "In our tests its isomer shifts missed 27 measured ones by 0.12 mm/s on average, and its splittings were typically a quarter off, and too large for tin(II)."}, "notes": ["The parameters are for atoms at rest. Velocities are for the γ ray of 23.87 keV. The splitting has the sign of eQVzz, for the excited level's tabulated quadrupole moment Q of −132 mb (Stone, IAEA, INDC(NDS)-0833, 2021).", "The isomer shift is against CaSnO₃ or SnO₂, from the density at the nucleus by a straight line that is fitted to the measured shifts of 27 sites. How well it ranks similar crystals hasn't been tested.", "Spin–orbit coupling is left out, which can move the gradients at and beside Sn and Bi. In our tests it moved some heavy elements' by next to nothing, and Bi's in Bi₂Se₃ by over half."], "structure": {"cell": {"a": 5.311, "b": 6.687, "c": 14.041}, "sites": [["Mg", "4g", 0, 0.2236, 0], ["Mg", "8l", 0, 0.2336, 0.3393], ["Sn", "2b", 0, 0.5, 0.5], ["Bi", "4j", 0.5, 0, 0.3326]], "relaxed_in": "r²SCAN+rVV10", "starting_structure": "a calculated one from the Alexandria database"}, "values": {"sites": {"Sn": {"isomer_shift_mm_per_s": 1.82, "quadrupole_splitting_mm_per_s": -0.89, "Vzz_1e21_V_per_m2": 10.3, "asymmetry": 0.51, "Vzz_axis": "along a"}}}, "ground_state": {"method": "r²SCAN+rVV10", "program": "dft", "energy_above_hull_meV_per_atom": 123, "magnetic_order": "none"}, "notes_on_the_results": {"notes": ["By Löwdin's projections, Sn's valence shell holds 1.71 s and 4.53 p electrons, of which the p orbital along the axis of Vzz holds 1.44 electrons, and the two across it 1.55 each on average. These counts move charge from anions to cations, so they compare only between sites with like neighbours, and to about 0.03 electron. In our tests an imbalance of under 0.2 electron followed the gradient poorly. In a few test crystals an s electron was worth about +3.6 mm/s of shift, and a p electron −0.4."]}, "run_times": {"this_property": ["r²SCAN+rVV10 single point with electric field gradients, 2 runs (9 atoms): 8 s (768 k-points) and 21 s (1,728 k-points) on 16 vCPUs (AMD EPYC).", "r²SCAN+rVV10 single point (9 atoms, 360 k-points): 11 s on 16 vCPUs (AMD EPYC).", "Together these used 11 vCPU-minutes."]}}